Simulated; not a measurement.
{"formula": "Rb2CdSnTe4", "space_group": "I-42m", "property": "band gap", "method": {"name": "HSE06, without phonons or spin–orbit coupling, but for the values that name the coupling", "program": "dft", "known_error": "In our tests on 150 semiconductors to which it gave 1 to 4 eV, HSE06 missed the measured gap by 0.3 eV on average, and was up to about 1 eV too narrow in ionic ones."}, "notes": ["HSE06's band edges were sought on its k-mesh, at points where the ground state's bands lie at or near their edges, and where its own levels pointed to a narrower gap. So a place that symmetry doesn't fix is usually taken from those bands, and is only rough.", "The change that spin–orbit coupling makes to the gap is from HSE06 made self-consistent with it.", "In our tests on 16 gaps under 4 eV, HSE06 with the coupling was 0.2 eV narrower than measured on average, and it can be 1 eV narrower in an ionic crystal.", "Coordinates of k are in the reciprocal axes of the conventional cell."], "structure": {"cell": {"a": 8.808, "c": 7.396}, "sites": [["Rb", "4c", 0, 0.5, 0], ["Cd", "2a", 0, 0, 0], ["Sn", "2b", 0, 0, 0.5], ["Te", "8i", 0.1719, 0.1719, 0.2606]], "relaxed_in": "r²SCAN+rVV10", "starting_structure": "a calculated one, made by putting other elements into a structure from the Materials Project or the Crystallography Open Database and relaxing it with the learned potential PET-OMat"}, "values": {"band_gap_eV": 1.51, "gap_type": "indirect", "valence_top_at": "near k = (0.17, 0.17, 0)", "conduction_bottom_at": "zone-boundary point k = (1, 0, 0)", "least_direct_gap_eV": 1.83, "least_direct_gap_at": "zone-boundary point k = (1, 0, 0)", "band_gap_with_spin_orbit_eV": 1.27, "least_direct_gap_with_spin_orbit_eV": 1.78}, "ground_state": {"method": "r²SCAN+rVV10", "program": "dft", "energy_above_hull_meV_per_atom": 0, "band_gap_eV": 1.09, "band_gap_with_spin_orbit_eV": 0.87, "magnetic_order": "none"}, "run_times": {"this_property": ["HSE06 single point with band energies, 2 runs (8 atoms): 12 s (3×3×3 k-mesh, bands at 2 k-points) and 33 s (45 k-points, bands at 4 k-points) on 16 vCPUs (Intel Xeon).", "HSE06+SOC single point with band energies (8 atoms, 3×3×3 k-mesh, bands at 2 k-points): 3.2 min on 16 vCPUs (Intel Xeon).", "Together these used 63 vCPU-minutes."]}}